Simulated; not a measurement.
{"step": "SiH3CH3* → CH3* + SiH3*", "covered_by": "N(CH3)2*, 5 in the cell, or 3.7 a nm²", "face": "C54-TiSi₂(111)", "about": "Part of a network of reactions for the thermal atomic layer deposition of TiSi2 on itself. The slab was cut from the crystal at rev-vdW-DF2's lattice (a = 4.805, b = 8.267, c = 8.541 Å), and is 6.9 Å thick, with its lowest 42% of atoms held and Si outermost. In rev-vdW-DF2 it had the lowest surface energy of 26 endings of 9 low-index faces that aren't polar, each in its smallest cell, at chemical potentials midway between those of the film's equilibria with its two neighbouring solids. In rev-vdW-DF2's tests of this slab with Cl, CO and an adatom, a finer k-mesh than the energies' moved an energy of adsorption by up to 0.01 eV (1.1%), a wider cell (where the site was the same) by 0.006 eV (0.5%), and more held layers by 0.04 eV (3.5%), where the percentages are of those energies' mean size. The film is taken to be this form of the crystal, though it may grow in another, or be amorphous.", "method": "Plane-wave PAW DFT in our DFT code. rev-vdW-DF2 made the structures and vibrations, from starts that learned potentials proposed, and r²SCAN+rVV10, optB88-vdW and RPBE are single points on those structures. optB88-vdW is close kin to rev-vdW-DF2, so their agreement shows little. RPBE has no dispersion, so it binds large fragments too weakly, to the slab and to each other. A star marks what is adsorbed. Energies are electronic, with no zero-point energy unless they say so. PET-MAD ran with D3 dispersion. The slab is Ti24Si48, with its lowest 30 atoms held, in a cell of 1.36 nm² by 25 Å, with a dipole correction. Its k-mesh is 2×2 shifted for structures and 3×3 for energies, which are extrapolated from a Gaussian smearing of 0.2 eV. Each energy had a search for lower electronic states. rev-vdW-DF2's also tested for a magnet, and the other methods have spin only where it found one. In a bond or a structure the slab's atoms are marked (s) and the layer's (l), and z is from the slab's highest atom under the layer alone. Atoms count as bonded within 1.22 times the sum of their covalent radii plus 0.1 Å, and hollows of different stacking aren't told apart. Wavenumbers are with the slab held still, so by the reduced mass the stretch of a bond to one of its atoms is too low, by up to about half where that atom is much the lighter. The layer is held still too, so the stretch of a heavy atom's bond to one of its light atoms can be several times too low. The layer's copies are spectators, and whatever the equation names is added to them. Every structure has that same count, which stay whole on the slab but are arranged anew, and its energy is taken against the layer alone, as its own search arranged it, which needn't be the lowest way. What is added can squeeze the spectators into the rest of a small cell, which can cost more than on a wide face at this coverage. Only a metal atom that is added, bare or in a complex, may bond to spectators, and not if one of its ligands is their like. Any other bond to one counts as another species, and so as another step. Whether such a layer would form, or last at a process's temperature, isn't tested here. Each reactant and product is at its lowest found, in a cell of its own with the whole layer. But SiH3CH3* was sought by landing the free molecule, so a lower form may lie behind a barrier. A path may pass through such a form, and the values still count from the given one.", "the_layer_alone_in_rev-vdW-DF2": {"copies_by_their_bonds": {"N to 1 Si and 1 Ti": 3, "N to 1 Si": 2}}, "search": "The learned potential PET-MAD began 18 scans and 40 guesses with the bonds half made, tried tops in 112 further arrangements of the spectators, and refined the lowest. DFT tried 2 of its lowest paths, and a lower one may exist. Moves between sites, of the spectators too, are taken to be faster than the step.", "known_errors": ["Against 15 barriers of small molecules on Ru, Rh, Ir and NiAl, derived from measurements (three are those of functionals that match molecular beams, one of them RPBE), the mean absolute error was 0.41 eV (46% of the mean size) in rev-vdW-DF2, 0.50 (55%) in r²SCAN+rVV10, 0.35 (39%) in optB88-vdW and 0.16 (18%) in RPBE. On average rev-vdW-DF2 put the 7 from the gas 0.56 eV (77%) too low, the 5 splittings on the surface 0.29 eV (31%) too low and the 3 recombinations 0.28 eV (22%) too high. In rev-vdW-DF2, 29 differences between them of over 0.2 eV (0.87 on average) were 58% off, and 86% had the right sign. So rev-vdW-DF2 missed our pass mark (0.2 eV and 25%, with differences under 50% off and 85% right in sign). RPBE met it. Trends between faces are barely tested. No measured case had a halogen, a precursor or a large ligand, or was on Mo or a silicide.", "That check is of clean faces. Among spectators only two values were checked, water's binding among O on Ru and CO's barrier to burning among O on Rh (with 0.44 of a layer, against the measured 0.5), and the mean absolute error was 0.18 eV (20% of the mean size) in rev-vdW-DF2, 0.33 (37%) in r²SCAN+rVV10, 0.18 (21%) in optB88-vdW and 0.27 (30%) in RPBE. These are too few for a pass.", "A lower arrangement may exist. A fragment that is no step's reactant has seldom had such a start.", "Of 161 random states and tops on covered faces, a search twice as long from another seed found one lower by over 0.1 eV for 29 (18%), by 1.12 eV at most, and only a higher one for 25. It found one for 1 of the 2 that had none.", "In 14 random cases with no spin in the narrower cells, VASP's r²SCAN+rVV10 gave the saddles' heights over their two ends within 0.008 eV of this program's on average (1.0% of their mean size), and 0.04 eV at worst."], "outcome": "The top is a saddle that was converged on DFT's forces, with a negative curvature along its mode. DFT relaxations from its two sides gave the structures before and after it. Those could stop at 0.05 eV/Å, so either may be a shelf and no true minimum.", "top_above_the_reactants_eV": {"covered": {"rev-vdW-DF2": 1.9, "r²SCAN+rVV10": 1.92, "optB88-vdW": 2.03, "RPBE": 2.41, "range": "0.51 eV, 25% of their mean size (0.13 eV without RPBE)"}, "clean": {"rev-vdW-DF2": 0.81, "r²SCAN+rVV10": 0.81, "optB88-vdW": 0.89, "RPBE": 0.86}}, "top_above_the_free_molecule_eV": {"covered": {"rev-vdW-DF2": 1.6, "r²SCAN+rVV10": 1.63, "optB88-vdW": 1.63, "RPBE": 2.56, "range": "0.96 eV, 52% of their mean size (0.03 eV without RPBE)", "signs": "agree"}, "clean": {"rev-vdW-DF2": 0.38, "r²SCAN+rVV10": 0.36, "optB88-vdW": 0.47, "RPBE": 1.05}}, "top_above_the_products_eV": {"covered": {"rev-vdW-DF2": 1.49, "r²SCAN+rVV10": 1.54, "optB88-vdW": 1.55, "RPBE": 1.24, "range": "0.31 eV, 21% of their mean size (0.06 eV without RPBE)"}, "clean": {"rev-vdW-DF2": 0.74, "r²SCAN+rVV10": 0.78, "optB88-vdW": 0.76, "RPBE": 0.7}}, "reaction_energy_eV": {"covered": {"rev-vdW-DF2": 0.41, "r²SCAN+rVV10": 0.39, "optB88-vdW": 0.48, "RPBE": 1.17, "range": "0.78 eV, 127% of their mean size (0.09 eV without RPBE)", "signs": "agree"}, "clean": {"rev-vdW-DF2": 0.06, "r²SCAN+rVV10": 0.03, "optB88-vdW": 0.14, "RPBE": 0.16}}, "rise_of_the_top_from_the_clean_face_eV": {"rev-vdW-DF2": 1.23, "r²SCAN+rVV10": 1.28, "optB88-vdW": 1.16, "RPBE": 1.51, "range": "0.35 eV, 27% of their mean size (0.12 eV without RPBE)", "signs": "agree"}, "rates": {"about": "By transition-state theory, at kT/h over the highest in free energy of the top and the two sides, with no tunnelling, diffusion or count of equivalent paths. Where two fragments meet, a constant is per site, and is to be multiplied by both coverages. The adsorbate's atoms vibrate harmonically on a rigid slab, with imaginary modes and those under 50 cm⁻¹ raised to that, which understates the entropy of what is loosely bound. They leave out the layer's own vibrations and the entropy of its arrangements.", "°C": [200, 300, 400], "forward": {"rev-vdW-DF2_zero_point_change_to_the_top_eV": -0.07, "rev-vdW-DF2_prefactor_over_the_top_at_300_°C_per_s": "2.9e+10", "log10_rate_constant_per_s": {"rev-vdW-DF2": [-9.0, -5.7, -3.3], "r²SCAN+rVV10": [-9.3, -5.9, -3.4], "optB88-vdW": [-10.4, -6.8, -4.3], "RPBE": [-14.4, -10.1, -7.1], "range": [5.4, 4.4, 3.8], "range_without_RPBE": [1.4, 1.1, 1.0]}}, "backward": {"rev-vdW-DF2_zero_point_change_to_the_top_eV": -0.04, "rev-vdW-DF2_prefactor_over_the_top_at_300_°C_per_s": "4.0e+12", "log10_rate_constant_per_s": {"rev-vdW-DF2": [-2.8, -0.1, 1.8], "r²SCAN+rVV10": [-3.4, -0.6, 1.4], "optB88-vdW": [-3.5, -0.7, 1.3], "RPBE": [-0.2, 2.0, 3.6], "range": [3.3, 2.7, 2.3], "range_without_RPBE": [0.7, 0.6, 0.5]}}, "from_the_gas": {"about": "Of an ideal gas that is trapped at every collision, and then either leaves or takes this step, on 15 sites a nm². It assumes a free way to where the path begins, which may be a ready hole in the layer, so the real chance may be orders of magnitude lower.", "collisions_per_site_and_s_at_10_Pa": [12000.0, 11000.0, 10000.0], "log10_chance_per_collision_if_the_way_in_is_free": {"rev-vdW-DF2": [-21.3, -18.3, -16.1], "r²SCAN+rVV10": [-21.6, -18.5, -16.3], "optB88-vdW": [-21.6, -18.5, -16.3], "RPBE": [-31.5, -26.7, -23.2], "range": [10.2, 8.4, 7.1], "range_without_RPBE": [0.3, 0.2, 0.2]}}}, "in_rev-vdW-DF2": {"apart": {"SiH3CH3*": "it lies clear of the slab", "CH3*": "C to 1 Si", "SiH3*": "Si to 1 Si and 1 Ti; H to 1 Ti"}, "along_the_path": {"before": {"eV_against_the_top_on_the_structures_mesh": -1.22, "parting_C1–Si5_Å": 1.88, "bonded": "H to 1 Ti"}, "top": {"eV_against_the_top_on_the_structures_mesh": 0.0, "parting_C1–Si5_Å": 2.24, "bonded": "C to 1 Si; Si to 2 Si and 1 Ti; H to 1 Ti"}, "after": {"eV_against_the_top_on_the_structures_mesh": -0.94, "parting_C1–Si5_Å": 3.43, "bonded": "C to 1 Si; Si to 1 Si and 1 Ti; H to 1 Ti"}}, "at_the_top": {"bonds_to_the_slab_Å": {"C1–Si(s)": [2.21], "Si5–Si(s)": [2.48, 2.55], "Si5–Ti(s)": [2.57], "H6–Ti(s)": [1.82]}, "own_bonds_Å": {"C1–H2": 1.1, "C1–H3": 1.11, "C1–H4": 1.1, "C1–Si5": 2.24, "Si5–H6": 1.72, "Si5–H7": 1.51, "Si5–H8": 1.51}, "bader_charge_e": -0.58, "bader_charges_e": {"C1": -0.64, "H2": 0.03, "H3": 0.02, "H4": 0.01, "Si5": 1.8, "H6": -0.53, "H7": -0.65, "H8": -0.64}, "work_function_eV": {"the_layer_alone": 3.29, "with_it": 3.43}, "wavenumbers_cm-1": "284i 118 132 185 240 279 334 456 535 556 655 671 801 930 1062 1161 1376 1386 1428 2003 2023 2894 2971 3047", "to_the_nearest_spectators_Å": ["H8–H(l) 2.00", "H4–H(l) 2.12", "H2–H(l) 2.15"], "structure_Å": "C1 0.00 0.00 2.03; H2 -1.04 0.35 2.02; H3 0.49 0.71 2.72; H4 0.04 -1.01 2.46; Si5 1.96 0.21 0.97; H6 1.62 1.86 0.64; H7 2.74 0.64 2.19; H8 2.04 -1.30 1.01; Si(s) -0.23 -0.03 -0.17; Ti(s) 1.53 1.59 -1.16; Si(s) 3.61 0.12 -0.97; H(l) 3.04 -2.27 2.44; H(l) -0.33 -3.07 2.12; H(l) -2.27 1.93 2.79"}}, "notes": ["SiH3CH3* is bound differently on the clean face (Si to 1 Ti; H to 1 Ti), so the two faces' values are of unlike states.", "In RPBE the reactant lies above the free molecule at this structure, so barriers and rates from that state mean little there."], "run_times": ["a search for a fragment's layers with the learned potential PET-MAD (180 atoms): 5,243 s on 16 vCPUs (AMD EPYC).", "anneals by molecular dynamics, and relaxations with a learned potential, and not DFT (117 atoms): 127 s on one shared H100.", "relaxations with a learned potential, and not DFT (117 atoms): 2 s on one shared H100.", "rev-vdW-DF2 relaxation of a slab in our DFT code, 5 runs (117 atoms): 118 to 201 s each on 16 vCPUs (AMD EPYC).", "rev-vdW-DF2 single point on a slab in our DFT code, with a search for lower electronic states, 3 runs (117 to 125 atoms): 78 to 281 s each on 16 vCPUs (AMD EPYC, Intel Xeon).", "a search for a fragment's poses with the learned potential PET-MAD (80 atoms): 201 s on 16 vCPUs (AMD EPYC).", "a search for a step's saddles with the learned potential PET-MAD, 2 runs (80 to 125 atoms): 1,254 to 3,070 s each on 16 vCPUs (AMD EPYC).", "a search for a fragment's poses among spectators with the learned potential PET-MAD (125 atoms): 593 s on 16 vCPUs (AMD EPYC).", "rev-vdW-DF2 search for a saddle and its ends in our DFT code, with the learned potential PET-MAD choosing the steps (125 atoms): 1,203 s on 16 vCPUs (Intel Xeon).", "r²SCAN+rVV10 single point on a slab in our DFT code, with a search for lower electronic states, 2 runs (117 to 125 atoms): 126 to 179 s each on 16 vCPUs (AMD EPYC).", "optB88-vdW single point on a slab in our DFT code, with a search for lower electronic states, 2 runs (117 to 125 atoms): 63 to 67 s each on 16 vCPUs (AMD EPYC, Intel Xeon).", "RPBE single point on a slab in our DFT code, with a search for lower electronic states, 2 runs (117 to 125 atoms): 45 to 122 s each on 16 vCPUs (AMD EPYC, Intel Xeon).", "rev-vdW-DF2 force constants of an adsorbate by finite differences in our DFT code, 2 runs (125 atoms): 465 to 541 s each on 16 vCPUs (AMD EPYC, Intel Xeon)."]}